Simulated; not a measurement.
{"formula": "HgRhPuO6", "space_group": "P-31c", "property": "Bader charges", "method": {"name": "r²SCAN, with Bader's analysis of the density", "program": "our DFT code", "known_error": "In our tests on over 100 crystals, our DFT code's and VASP's mean charges of an element differed by 0.01 e in the median, and by about 0.3 e at most, in perchlorates, where our DFT code's match a calculation with all the electrons."}, "notes": ["A Bader charge is not an oxidation state: in a salt it's usually smaller, and in an alloy it also counts how the atoms share the space.", "Our own script averages the atoms' charges, and gives any maximum of the density on a bond between two like atoms of a non-metal or metalloid to those atoms.", "The values leave out spin–orbit coupling.", "The remaining notes are on the crystal's structure and ground state.", "A partly filled 5f shell has several states in r²SCAN, and a calculation can end in one that is up to 0.1 eV per atom above the lowest, with another gap and another ranking of the magnetic orders.", "r²SCAN puts the filled 5f levels of plutonium too high and the empty ones too low, so the real gap may be much wider than r²SCAN's, as it was by 1.5 to 2 eV in our tests of three dioxides.", "The ground state's two gaps alone don't show whether spin–orbit coupling has inverted the bands.", "With spin–orbit coupling a gap in r²SCAN is usually too narrow, unless the bands are inverted, so it needn't be nearer the real one than the gap without.", "r²SCAN can choose the wrong magnetic order, or give one to a crystal that really has none."], "caution": "The crystal's structure or ground state is in some doubt; see the notes after the results.", "values": {"mean_charges_e": {"Hg": 1.27, "Rh": 1.48, "Pu": 2.67, "O": -0.9}, "mean_basin_volumes_Å3": {"Hg": 17.8, "Rh": 11.4, "Pu": 13.3, "O": 12.9}}, "structure": {"cell": {"a": 5.21, "c": 10.219}, "sites": [["Hg", "2b", 0, 0, 0], ["Rh", "2c", "1/3", "2/3", 0.25], ["Pu", "2d", "2/3", "1/3", 0.25], ["O", "12i", 0.0029, 0.3558, 0.1405]], "relaxed_in": "r²SCAN", "starting_structure": "a calculated one from the Alexandria database"}, "ground_state": {"method": "r²SCAN", "program": "our DFT code", "energy_above_hull_meV_per_atom": 121, "magnetic_order": "antiferromagnetic"}, "notes_on_the_results": {"notes": ["The remaining notes are on the crystal's structure and ground state.", "The ground state's moments on plutonium are the spins alone, without the orbital moments that spin–orbit coupling brings. The real moments on plutonium, and their order, may be quite different, or they may vanish."]}, "run_times": {"this_property": ["Our DFT code, r²SCAN single point with Bader charges (18 atoms, 196 k-points, spin-polarised): 42 s on 16 vCPUs (Intel Xeon)."]}}